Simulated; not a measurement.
{"formula": "VBO3", "space_group": "R-3c", "property": "relaxed structure and ground state", "method": {"name": "PBE+D3", "program": "dft", "in_general": "The crystal is relaxed with density functional theory in a plane-wave PAW code, using PBE+D3, with spin. That is PBE, a GGA functional, with the D3(BJ) correction for dispersion forces. DFT starts from a learned potential's guess (PET-MAD or PET-OMat) where that lies near the starting structure, and from the starting structure too where the guess goes far. A few collinear magnetic orders are tried wherever a moment survives, and the relaxation keeps the starting symmetry unless such an order lowers it. All this is at 0 K, for perfectly ordered crystals, without zero-point energy, spin–orbit coupling or a Hubbard U.", "caveats": ["The ground state's runs didn't search the filling of the open d or f shell, so a state of lower energy, perhaps with a gap, may have been missed."]}, "values": {"volume_Å3_per_atom": 8.93, "density_g_per_cm3": 4.08, "formation_energy_eV_per_atom": -2.311, "band_gap_eV": 0.0, "magnetic_order": "ferromagnetic", "net_spin_moment_μB_per_formula_unit": 2.0, "largest_atomic_spin_moment_μB": 1.58}, "structure": {"cell": {"a": 4.619, "c": 14.503}, "sites": [["V", "6b", 0, 0, 0], ["B", "6a", 0, 0, 0.25], ["O", "18e", 0.2997, 0, 0.25]], "relaxed_in": "PBE+D3", "starting_structure": "a measured one from the Crystallography Open Database", "before_relaxation": {"space_group": "R-3c", "cell": {"a": 4.62, "c": 14.509}, "sites": [["V", "6b", 0, 0, 0], ["B", "6a", 0, 0, 0.25], ["O", "18e", 0.3003, 0, 0.25]]}}, "measured": ["Measured at an unlisted temperature: a = 4.620 Å and c = 14.509 Å (Huppertz and Haberer, Zeitschrift für Naturforschung B 63, 713, 2008; COD 7209472). That crystal was made under high pressure. The relaxed volume is 0.1% smaller. In the measured cell, the relaxed fractional coordinates put every atom within 0.01 Å of its measured place."], "notes_on_the_results": {"notes": ["Relaxed VBO₃: space group R-3c, 10 atoms in the primitive cell, 8.93 Å³ per atom, 4.08 g/cm³", "Neighbours: V has 6 O at 2.02 Å [VO₆ octahedron]. B has 3 O at 1.38 Å. O has 1 B at 1.38 Å and 2 V at 2.02 Å. The shortest V–V distance is 3.60 Å.", "Formation energy: −2.311 eV per atom, from bcc V (space group Im-3m), α-rhombohedral B (space group R-3m) and O₂ molecules.", "Magnetism: ferromagnetic, with a net moment of 2.00 μB per formula unit (μ₀M = 0.522 T). The moments within atomic spheres, whose radii are about 0.4 of each atom's shortest bond and so grow with it, are V 1.58 μB.", "This is the lowest state found from 12 collinear starts. On the structure relaxed from parallel spins, rougher runs with fewer k-points give the states these energies in meV per V, by the share of V–V pairs that are opposed: parallel, 0; 1/6 at 3.60 Å and 1/3 at 4.62 Å, +22; 1/3 at 3.60 Å and 2/3 at 4.62 Å, +42; half at 3.60 Å and 2/3 at 4.62 Å, +51; all at 3.60 Å and none at 4.62 Å, +98. With each relaxed and with the full k-points, the best other state of short period lies 39 meV per V higher. An order that turns over less often, as with two layers up and two down, or unevenly, as with one spin in four, lies closer to parallel spins, at +21 meV per V with the full k-points, but isn't counted as the best other state. The list leaves out further states, from +56 up.", "The V ions lie on a symmetry axis with their d level partly filled. Uniform strains that split it led to no clearly lower state, but no run started from a Jahn–Teller distortion that alternates from ion to ion. So PBE+D3 could have missed a gap that needs such a distortion, or an order of the orbitals or charges.", "Band gap (PBE+D3): none, so it is a metal. The density of states at the Fermi level, averaged over about 0.1 eV, is 0.38 per eV per atom. Its spin polarisation is 100%, in favour of the majority spin. It is a half-metal: the minority spin has a gap of 4.01 eV, with the Fermi level 2.75 eV above the gap's lower edge."]}, "run_times": {"this_calculation": ["The learned potential PET-OMat, first guess at the structure, which DFT may not use (10 atoms): 8 s on 4 vCPUs (AMD EPYC).", "PBE+D3 single point, 15 runs: from 4 s (10 atoms, 200 k-points, spin-polarised, light settings) to 24 s (20 atoms, 100 k-points, spin-polarised, light settings) on 4 vCPUs, summing to 2.2 min.", "PBE+D3 single point, 4 runs (spin-polarised): from 6 s (10 atoms, 1,600 k-points) to 55 s (40 atoms, 400 k-points) on 16 vCPUs, summing to 93 s.", "PBE+D3 relaxation, 5 runs (spin-polarised): from 7 s (10 atoms, 448 k-points, 6 steps) to 52 s (20 atoms, 224 k-points, 6 steps) on 16 vCPUs, summing to 1.9 min.", "PBE+D3 single point with band energies, 2 runs (10 atoms, 1,600 k-points, spin-polarised): 7 s (bands at 8 k-points) and 16 s (bands at 264 k-points) on 16 vCPUs (AMD EPYC).", "s-dftd3, D3 dispersion energies at several volumes (10 atoms): 1 s on 4 vCPUs (Intel Xeon).", "Together these used 72 vCPU-minutes."]}}